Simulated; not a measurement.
{"formula": "LaSbO2Se", "space_group": "Cmcm", "property": "band gap under pressure", "method": {"name": "r²SCAN, from cells of slightly less and more volume with the shape and atoms relaxed, at 0 K", "program": "dft", "known_error": "In our tests of r²SCAN on nine mostly stiff crystals without moments, the gap's dE/d ln V was on average 1.0 eV from the measured one and its dE/dP 7 meV per GPa, though a soft crystal's error per GPa can be many times that."}, "notes": ["The slopes leave out spin–orbit coupling, which can change them.", "The remaining notes are on the crystal's structure and ground state.", "The gap in r²SCAN is typically 20 to 30% too narrow, by our tests."], "values": {"gap_slope_with_pressure_meV_per_GPa": 38.2, "gap_slope_with_log_volume_eV": -3.12, "least_direct_gap_slope_with_log_volume_eV": -4.26, "hydrostatic_bulk_modulus_GPa": 81.7}, "structure": {"cell": {"a": 5.582, "b": 12.04, "c": 5.487}, "sites": [["La", "4c", 0, 0.1264, 0.25], ["Sb", "4c", 0, 0.4185, 0.25], ["O", "8e", 0.2689, 0, 0], ["Se", "4c", 0, 0.7541, 0.25]], "relaxed_in": "r²SCAN", "starting_structure": "a calculated one from the Alexandria database"}, "ground_state": {"method": "r²SCAN", "program": "dft", "energy_above_hull_meV_per_atom": 47, "band_gap_eV": 2.68, "band_gap_with_spin_orbit_eV": 2.63, "magnetic_order": "none"}, "notes_on_the_results": {"notes": ["With 2% less and more volume (steps of 0.02 in ln V), and the shape and atoms relaxed, the pressure changes by +1.72 and −1.54 GPa, which is a bulk modulus of 81.7 GPa. Each 1% of volume changes a by 0.22%, b by 0.59% and c by 0.19%.", "The r²SCAN gap changes by +64 meV when squeezed and by −61 meV when stretched, so dE/d ln V is −3.12 eV and dE/dP is 38.2 meV per GPa.", "The least direct gap changes by +82 meV when squeezed and by −88 meV when stretched, so its dE/d ln V is −4.26 eV and its dE/dP is 52.2 meV per GPa."]}, "run_times": {"this_property": ["r²SCAN relaxation in a fixed cell, 6 runs (10 atoms, 200 k-points): from 8 s (2 steps) to 17 s (5 steps) on 16 vCPUs (Intel Xeon), summing to 66 s.", "r²SCAN single point with band energies, 3 runs (10 atoms, 48 k-points): from 13 s (bands at 49 k-points) to 16 s (bands at 48 k-points) on 4 vCPUs (Intel Xeon), summing to 44 s.", "Together these used 21 vCPU-minutes."]}}